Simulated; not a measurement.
{"formula": "YFeCo2", "space_group": "R-3m", "property": "magnetocrystalline anisotropy and orbital moments", "method": {"name": "r²SCAN with spin–orbit coupling, in the projected form, by second variation, summed by tetrahedra, without the spins' canting", "program": "dft", "known_error": "On 20 ferromagnetic metals in our tests, given their measured structures and orders, it had the measured easy direction for 16 and the anisotropy constant within a factor of two for 10, but another order can reverse its sign. r²SCAN has no unique form for spins that can tilt. On 60 random magnets with small cells, in the DFT code but with smearing, older PAW data and coarser k-meshes, the spin–orbit part in its multicollinear form, which we trust less, differed from the projected form's by a median of 21%, and had the other sign for 6."}, "notes": ["The anisotropy is for 0 K, and includes the dipolar energy. We haven't tested the orbital moments against measurements.", "An element's sites are numbered as they come in the structure.", "The remaining notes are on the crystal's structure and ground state.", "r²SCAN puts the magnetic metals Cr, Fe and Co too low in energy beside many of their compounds, so one that has been made can seem unstable, most of all where that element is among its competing phases.", "r²SCAN can give a metal moments that are too large, or that the real one lacks, and can choose the wrong order."], "values": {"anisotropy_constant_MJ_per_m3": -0.5, "anisotropy_energy_meV_per_magnetic_atom": -0.062, "easy_plane_at_right_angles_to": "c", "direction_is_clear_of_the_k_point_error": true, "field_that_turns_it_out_of_the_plane_T": 1.3, "spin_magnetisation_T": 0.95, "orbital_moments_μB": {"spins along c": {"Y1": -0.021, "Y2": -0.015, "Fe1": 0.047, "Fe2": 0.053, "Co": 0.095}, "spins along a": {"Y1": -0.013, "Y2": -0.014, "Fe1": 0.049, "Fe2": 0.05, "Co": 0.088}}}, "structure": {"cell": {"a": 5.132, "c": 23.545}, "sites": [["Y", "3a", 0, 0, 0], ["Y", "6c", 0, 0, 0.142], ["Fe", "3b", 0, 0, 0.5], ["Fe", "6c", 0, 0, 0.3331], ["Co", "18h", 0.167, 0.833, 0.2519]], "relaxed_in": "r²SCAN", "starting_structure": "a calculated one from the Open Quantum Materials Database"}, "ground_state": {"method": "r²SCAN", "program": "dft", "energy_above_hull_meV_per_atom": 49, "magnetic_order": "ferromagnetic"}, "notes_on_the_results": {"notes": ["Spin–orbit coupling is added to the collinear state by second variation. In r²SCAN the spin moments within atomic spheres are Y1 −0.31, Y2 −0.37, Fe1 2.65, Fe2 2.85, Co 1.64 μB. The magnetic atoms are taken to be those of Fe1, Fe2 and Co.", "The spins lie in the plane at right angles to c. Along c they cost 0.062 meV per magnetic atom more, so K = −0.50 MJ/m³, to within about 0.04 from the k-points and how they are summed.", "In meV per magnetic atom, the energy along a less that along c is made of −0.073 from spin–orbit coupling in second variation with smearing, −0.010 from removing the smearing and +0.020 from the dipolar fields between the atoms (without a sample's shape). Half the change in each element's spin–orbit energy is Y −0.017, Fe −0.067, Co +0.013. That splits what two elements cause together equally between them, and would add up to the first part if second order were exact.", "Orbital moments are means over a site's atoms, projected on orthogonalised (Löwdin) atomic orbitals, in second variation, and positive where parallel to the atom's spin.", "As a magnet it has no easy axis, and so no magnetic hardness.", "The dipolar part is summed over the spin density of the run without spin–orbit coupling. It leaves out each atom's field on itself, taking an atom to be all the points that lie nearest to it. With touching spheres as the atoms, it would be +0.021 meV per magnetic atom, in place of +0.020.", "In its projected form, r²SCAN sees the spin density only along the direction that is being tested, so a tilt of the spins away from that direction has no exchange field. Symmetry lets the spins cant when they lie along some of these directions. The projected form leaves out the energy of that canting, which can exceed the whole anisotropy, and reverse its sign.", "The finest k-mesh has 2,048 points. The directions' energies are summed on it by tetrahedra, which have no smearing but converge more slowly with the k-mesh. The density, the spin and orbital moments and the elements' shares have a Gaussian smearing of 0.1 eV. The PAW data and the cutoff, of 561 eV, are the defaults of the DFT code."]}, "run_times": {"this_property": ["r²SCAN single point (12 atoms, 256 k-points, spin-polarised): 26 s on 4 vCPUs (Intel Xeon).", "NumPy and SciPy, dipolar sum over the spin density: 6 s on 4 vCPUs (Intel Xeon).", "r²SCAN single point with force-theorem magnetic anisotropy, continued from the converged state (12 atoms, 256 k-points, 2,048-point k-mesh for the non-self-consistent bands, spin-polarised): 4.8 min on 4 vCPUs (Intel Xeon).", "Together these used 21 vCPU-minutes."]}}